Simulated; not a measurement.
{"formula": "Cu2ZnGeSe4", "space_group": "I-4", "property": "Pockels effect", "method": {"name": "r²SCAN perturbation theory for χ⁽²⁾, the Raman tensors, the Born charges and the vibrations at Γ, in a clamped cell at 0 K and at low optical frequency", "program": "The DFT code, with our own scripts for combining those by Veithen, Gonze and Ghosez's formula", "known_error": "The error of these figures isn't known, since our tests against measurement counted no such run."}, "notes": ["Copper's filled 3d levels lie too high in r²SCAN, which often makes the gap far too narrow, so the electrons' response may be several times too large.", "The remaining notes are on the crystal's structure and ground state.", "r²SCAN puts Cu's and Ag's filled d levels too high, so such a compound's gap is typically 0.6 to 1.1 eV too narrow, and can close."], "caution": "Some of these results are doubtful; see the notes after them.", "structure": {"cell": {"a": 5.599, "c": 11.109}, "sites": [["Cu", "2a", 0, 0, 0], ["Cu", "2c", 0, 0.5, 0.25], ["Zn", "2b", 0, 0, 0.5], ["Ge", "2d", 0, 0.5, 0.75], ["Se", "8g", 0.2462, 0.2452, 0.1256]], "relaxed_in": "r²SCAN", "starting_structure": "a calculated one from the Open Quantum Materials Database"}, "values": {"largest_r_pm_per_V": null, "largest_n3r_pm_per_V": null, "largest_n3r_over_the_permittivity_along_the_field_pm_per_V": null}, "ground_state": {"method": "r²SCAN", "program": "dft", "energy_above_hull_meV_per_atom": 3, "magnetic_order": "none"}, "notes_on_the_results": {"notes": ["This run failed a check, so its figures are only in these notes, as calculated, and aren't given as values. In r²SCAN the least direct gap is only 0.31 eV, under our limit of 0.7 eV, below which a response of third order depends strongly on the gap, and may not be converged.", "The electrons' response keeps r²SCAN's own gap, which is about 0.3 eV on its k-mesh, though a mesh can miss the band edges. The cell is clamped, as above its acoustic resonances, so the part that a piezoelectric strain adds is left out.", "r in pm/V, with its electrons' and its ions' parts in brackets, and x, y and z along a, b and c: r₆₃ = −7.20 (−7.16, −0.04), r₄₁ = −7.05 (−6.97, −0.08), r₅₁ = +1.99 (+1.60, +0.39), r₁₃ = +1.55 (+1.65, −0.09), and symmetry gives the rest.", "The largest coefficient for any polarisation of the light and direction of the field is 8.47 pm/V, for light polarised at θ = 55° from z and φ = −39° from x, and a field at θ = 54° from z and φ = −35° from x. The clamped permittivity along that field is 14.1.", "Of that coefficient, taken as positive, the electrons give +8.33 pm/V and the ions +0.15. The ions' largest parts come from the vibrations at 185 cm⁻¹ (+0.61 pm/V, with its kinetic energy 55% on Se, 34% on Cu and 11% on Zn), 191 cm⁻¹ (+0.57 pm/V, with 61% on Se and 37% on Cu) and 250 cm⁻¹ (−0.44 pm/V, with 60% on Ge and 39% on Se).", "The electrons' refractive index n at low frequency is 3.421 for light polarised across c and 3.467 along it. A field E changes the refractive index n by −n³rE/2.", "The product n³r reaches 344 pm/V, for about the same light and field as r.", "The ratio of n³r to the clamped permittivity along the field reaches 24.5 pm/V, for about the same light and field as r."]}, "run_times": {"this_property": ["r²SCAN DFPT Raman tensors and χ⁽²⁾ with their ground state (8 atoms, 4×4×4 k-mesh, 8×8×8 k-mesh for the density and further k-points of its own for the field's response): 24 min on 16 vCPUs (AMD EPYC).", "r²SCAN DFPT Γ-point phonons, permittivity and Born charges with their ground state (8 atoms, 245 k-points, further k-points of its own for the field's response): 1.8 min on 16 vCPUs (AMD EPYC).", "Together these used 6.8 vCPU-hours."]}}